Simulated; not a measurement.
{"formula": "Cu2NiSbS4", "space_group": "I-42m", "property": "electric field gradients and quadrupole couplings", "method": {"name": "r²SCAN", "program": "our DFT code", "known_error": "In our tests on 74 crystals, none a known magnet or with a U, 83 quadrupole couplings lay typically 10% from the measured ones, but small ones can be far off, and in four salts with nearly degenerate d orbitals Fe's Mössbauer splittings were mostly 1.6 to 3 times too large."}, "notes": ["The gradients are for atoms at rest. Vzz is the tensor's principal value of largest size. A coupling is the size of eQVzz/h, for the isotope's tabulated quadrupole moment Q (Stone, IAEA, INDC(NDS)-0833, 2021).", "Spin–orbit coupling is left out, which can move the gradients at and beside Sb. In our tests it moved some heavy elements' by next to nothing, and Bi's in Bi₂Se₃ by over half.", "The gradient at Ni is less sure than the known error says. In our repeats of gradients over 0.3 × 10²¹ V/m² that passed our other checks, our DFT code's and VASP's sizes differed by over a quarter at 17 of 48 sites of Ni and 12 of 44 of Ir, against 4% of all others.", "The gradients are those of the magnetic state, whose order, uneven filling of the orbitals or slight distortion can give a site a gradient or an asymmetry that the structure's symmetry forbids. Where it makes a site's atoms differ, the largest is given. An NQR line leaves out the hyperfine field of that order, which would split it.", "The remaining notes are on the crystal's structure and ground state.", "Without a U, r²SCAN can turn an insulating sulfide or selenide with moments into a metal, as r²SCAN did GaV₄S₈ in our tests, though most such metals had no gap in HSE06 either.", "r²SCAN can give a metal moments that are too large, or that the real one lacks, and can choose the wrong order."], "caution": "Some of these results are doubtful; see the notes after them.", "values": {"sites": {"Cu": {"Vzz_1e21_V_per_m2": -1.44, "asymmetry": 0.26, "Vzz_axis": "along c", "isotope": "63Cu", "quadrupole_coupling_size_MHz": 7.67, "highest_NQR_line_MHz": 3.87}, "Ni": {"Vzz_1e21_V_per_m2": -7.17, "asymmetry": 0.16, "isotope": "61Ni", "quadrupole_coupling_size_MHz": 28.1, "highest_NQR_line_MHz": 14.1}, "Sb": {"Vzz_1e21_V_per_m2": -1.98, "asymmetry": 0.12, "isotope": "121Sb", "quadrupole_coupling_size_MHz": 26.0, "highest_NQR_line_MHz": 7.78}, "S": {"Vzz_1e21_V_per_m2": 12.8, "asymmetry": 0.14, "isotope": "33S", "quadrupole_coupling_size_MHz": 21.4, "highest_NQR_line_MHz": 10.7}}}, "structure": {"cell": {"a": 5.461, "c": 10.321}, "sites": [["Cu", "4d", 0, 0.5, 0.25], ["Ni", "2a", 0, 0, 0], ["Sb", "2b", 0, 0, 0.5], ["S", "8i", 0.2289, 0.2289, 0.1302]], "relaxed_in": "r²SCAN", "starting_structure": "a calculated one from the Alexandria database"}, "ground_state": {"method": "r²SCAN", "program": "our DFT code", "energy_above_hull_meV_per_atom": 95, "magnetic_order": "antiferromagnetic"}, "notes_on_the_results": {"notes": ["By Löwdin's projections, Cu's d orbitals hold 9.74 electrons, and dxy + dx²−y² − (dxz + dyz)/2 − dz² is −0.04, with z along the axis of Vzz. These counts move charge from anions to cations, so they compare only between sites with like neighbours, and to about 0.03 electron. A positive imbalance makes Vzz more positive, but uneven p orbitals, which aren't counted, often outweigh it.", "At Ni, Sb and S, a coarser mesh of k-points may change the gradient by up to a quarter, or by 0.04 × 10²¹ V/m² where it is small."]}, "run_times": {"this_property": ["Our DFT code, r²SCAN single point with electric field gradients, 2 runs (16 atoms, spin-polarised): 66 s (300 k-points) and 2.6 min (576 k-points) on 16 vCPUs (Intel Xeon).", "Our DFT code, r²SCAN single point (16 atoms, 300 k-points, spin-polarised): 73 s on 16 vCPUs (Intel Xeon).", "Together these used 79 vCPU-minutes."]}}